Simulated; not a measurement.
{"formula": "KCu4(AsO4)3", "space_group": "C2/c", "property": "band gap", "method": {"name": "HSE06, without phonons or spin–orbit coupling", "program": "dft", "known_error": "In our tests on nine magnetic oxides of copper, HSE06's gap was always wider than the measured one, by 1.4 eV on average."}, "notes": ["Whether the gap is direct is judged in the zone of the magnetic cell, which is twice as large as the crystal's primitive cell and folds its bands.", "Excitations within a partly filled d shell can absorb light far below this gap.", "The remaining notes are on the crystal's structure and ground state.", "r²SCAN can choose the wrong magnetic order, or give one to a crystal that really has none."], "structure": {"cell": {"a": 12.295, "b": 12.421, "c": 7.425, "beta": 118.83}, "sites": [["K", "4e", 0, 0.0116, 0.25], ["Cu", "4e", 0, 0.4958, 0.25], ["Cu", "4e", 0, 0.7373, 0.25], ["Cu", "8f", 0.2247, 0.1568, 0.6434], ["As", "4e", 0, 0.2762, 0.25], ["As", "8f", 0.2328, 0.1195, 0.1237], ["O", "8f", 0.0479, 0.2022, 0.4645], ["O", "8f", 0.1015, 0.3768, 0.2583], ["O", "8f", 0.1144, 0.3862, 0.8231], ["O", "8f", 0.1465, 0.1674, 0.8811], ["O", "8f", 0.1823, 0.0046, 0.6351], ["O", "8f", 0.2226, 0.1944, 0.3048]], "relaxed_in": "r²SCAN", "starting_structure": "a calculated one from the Materials Project"}, "values": {"band_gap_eV": 3.8, "gap_type": "direct", "least_direct_gap_eV": 3.8, "sizes_of_the_largest_moments_within_atomic_spheres_μB": {"Cu": 0.79}}, "ground_state": {"method": "r²SCAN", "program": "dft", "energy_above_hull_meV_per_atom": 0, "band_gap_eV": 1.2, "magnetic_order": "antiferromagnetic"}, "run_times": {"this_property": ["HSE06 single point (80 atoms, 4 k-points, spin-polarised): 54 s on 32 vCPUs (AMD EPYC)."]}}